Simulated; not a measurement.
{"material": "Nb4N5", "space_group": "I4/m (87)", "method": "Plane-wave PAW DFT in our DFT code, on a perfect, fully ordered crystal, which may really be disordered, or stable only at another pressure or temperature. The main method, r²SCAN, relaxed it at 0 K within its space group, and searched its primitive cell for a lower electronic or magnetic state. Its Fermi surface is in r²SCAN, PBEsol, LAK (the meta-GGA of Lebeda, Aschebrock and Kümmel), HSE06 and r²SCAN with spin–orbit coupling, all from that structure and any moments, with no further search. Spin–orbit coupling is left out unless it's named. The interpolated bands were cut into sheets at a row of energies, for a thermal mean at 295 K, and Chambers's formula was summed over the electrons' semiclassical orbits on them, without magnetic breakdown. Except in any section on phonons, the scattering isn't calculated. Every state is assumed to have either the same mean free path λ or the same relaxation time, whose size then cancels from the weak-field Hall coefficient.", "definitions": "The Hall tensor R is that of E = (R B) × J, and is negative for electrons. Its mean is a third of its trace. The Hall density is 1/|eR|, from that mean, and counts the carriers only for a single round pocket. ρλ is the resistivity times an equal path, and its mean is that of the mean conductivity. The Hall mobility is the size of the mean R over the mean resistivity, so in an anisotropic metal it mixes directions. It's left out where the anisotropy is extreme, or puts it above the mobility for every choice of axes. The ballistic conductance is per area of the named plane. x lies along a, y in the plane of a and b, and z at right angles to both.", "tests": "Our tests, as shares of a Hall tensor's largest component (or of 0.5e-10 m³/C, if that is more), for assumed scattering: in the main method, finer meshes and sheets moved about 4,000 metals' tensors at 0 K by a median 0.3%, about one in 100 by over 10%, and the worst by 56%. Our own sum over the triangles stands in for the orbits where the usual sheets failed, where ρλ differs over tenfold between directions, or where the tensors at 0 and 295 K lie very far apart. In PBEsol, VASP with BoltzTraP2 repeated 131 cells of up to 8 atoms within a median 2.5% for equal paths and 5% for equal times, though a tenth were over about 20% off, and the worst 73%. The finer settings moved the mean transverse magnetoresistance at 100 T nm by a median 0.3% of itself and up to 20%, where it's over 0.001%. HSE06's k-mesh is twice as coarse as the others', and neither it nor the phonons' meshes were tested.", "lab_check": "Our Hall coefficients missed their lab check, which was fixed beforehand for equal paths. In 15 nonmagnetic compounds at room temperature, two of them silicides and none an aluminide, the main method's differed from the measured ones by a median 59%, with one sign wrong, and 5 of 14 elements' signs were wrong too. For equal times the compounds' differed by 57%, with no sign wrong. With the phonons' own scattering they differed by 39%, with no sign wrong, in the 14 that gave a value. Most of the measurements are of films or were read off figures, and three doubtful ones were left out. Other studies of three of our worst misses, which we looked for only afterwards, differ from those used by up to tenfold and lie nearer to ours, so these figures may overstate our errors up to twofold.", "series": ["The N–Nb system: Hall coefficients"], "doubts": ["Some of these results are doubtful; see the notes after them."], "with_the_phonons'_scattering": "Its phonons weren't calculated, so its stability is unchecked too.", "Hall_coefficient_at_295_K_for_assumed_scattering_1e-10_m3_C": {"r²SCAN": {"equal_mean_free_paths": {"field along a": -2.41, "field along c": -11.5, "mean": -5.43}, "equal_relaxation_times": {"field along a": -1.41, "field along c": -6.45, "mean": -3.09}}, "PBEsol": {"equal_mean_free_paths": {"field along a": -2.35, "field along c": -9.61, "mean": -4.77}, "equal_relaxation_times": {"field along a": -1.51, "field along c": -5.65, "mean": -2.89}}, "LAK": {"equal_mean_free_paths": {"field along a": -2.44, "field along c": -12.3, "mean": -5.74}, "equal_relaxation_times": {"field along a": -1.35, "field along c": -6.8, "mean": -3.16}}, "HSE06": {"equal_mean_free_paths": {"field along a": -2.49, "field along c": -15.2, "mean": -6.73}, "equal_relaxation_times": {"field along a": -1.31, "field along c": -8.39, "mean": -3.67}}, "r²SCAN with spin–orbit coupling": {"equal_mean_free_paths": {"field along a": -2.41, "field along c": -11.5, "mean": -5.43}, "equal_relaxation_times": {"field along a": -1.41, "field along c": -6.38, "mean": -3.07}}}, "its_mean_for_equal_paths": {"sign": "All 5 methods with a value have it negative, though they share that assumption.", "range_across_methods_1e-10_m3_C": 1.96, "as_percent_of_their_mean_size": 35.0}, "from_that_mean": {"r²SCAN": {"sign": "as of electrons", "Hall_density_1e22_per_cm3": 1.15, "Hall_density_per_atom": 0.129}, "PBEsol": {"sign": "as of electrons", "Hall_density_1e22_per_cm3": 1.31, "Hall_density_per_atom": 0.147, "Hall_mobility_for_each_nm_of_path_cm2_V_s": 3.24}, "LAK": {"sign": "as of electrons", "Hall_density_1e22_per_cm3": 1.09, "Hall_density_per_atom": 0.122}, "HSE06": {"sign": "as of electrons", "Hall_density_1e22_per_cm3": 0.928, "Hall_density_per_atom": 0.104}, "r²SCAN with spin–orbit coupling": {"sign": "as of electrons", "Hall_density_1e22_per_cm3": 1.15, "Hall_density_per_atom": 0.129}}, "by_band_in_r²SCAN_for_equal_paths": {"about": "The bands near the Fermi level, upwards in energy, but for those with next to no part. Two that a screw axis sticks together on a face of the zone count as one.", "bands": [{"percent_of_the_conductivity": 34.1, "part_of_the_mean_Hall_coefficient_1e-10_m3_C": 0.066}, {"percent_of_the_conductivity": 34.3, "part_of_the_mean_Hall_coefficient_1e-10_m3_C": -0.044}, {"percent_of_the_conductivity": 23.9, "part_of_the_mean_Hall_coefficient_1e-10_m3_C": -2.79}, {"percent_of_the_conductivity": 7.7, "part_of_the_mean_Hall_coefficient_1e-10_m3_C": -2.65}]}, "magnetoresistance": {"about": "The rise of the resistivity in a field, in % and to no finer than 0.001, for equal paths. It depends only on the field times the path. A mean is over fields and currents along x, y and z. These values have no lab check.", "transverse_mean": {"r²SCAN": {"100 T nm": 0.8, "1000 T nm": 28.0}, "PBEsol": {"100 T nm": 0.78, "1000 T nm": 28.0}, "LAK": {"100 T nm": 0.82, "1000 T nm": 29.0}, "HSE06": {"100 T nm": 0.82, "1000 T nm": 30.0}, "r²SCAN with spin–orbit coupling": {"100 T nm": 0.79, "1000 T nm": 28.0}}, "longitudinal_mean": {"r²SCAN": {"100 T nm": 0.17, "1000 T nm": 4.8}, "PBEsol": {"100 T nm": 0.17, "1000 T nm": 5.1}, "LAK": {"100 T nm": 0.17, "1000 T nm": 4.8}, "HSE06": {"100 T nm": 0.16, "1000 T nm": 4.6}, "r²SCAN with spin–orbit coupling": {"100 T nm": 0.15, "1000 T nm": 4.7}}, "in_r²SCAN_at_100_T_nm": {"field along x": {"current along x": 0.24, "current along y": 0.92, "current along z": 0.037}, "field along y": {"current along x": 0.92, "current along y": 0.24, "current along z": 0.037}, "field along z": {"current along x": 1.4, "current along y": 1.4, "current along z": 0.01}}}, "Fermi_surface": {"r²SCAN": {"rho_lambda_1e-16_ohm_m2": {"along a": 35.0, "along c": 7.12, "mean": 15.2}, "mean_speed_1e5_m_s": 7.89, "ballistic_conductance_1e15_S_m2": {"(001)": 0.759, "(100)": 0.259, "(110)": 0.273, "(101)": 0.691, "(111)": 0.642}}, "PBEsol": {"rho_lambda_1e-16_ohm_m2": {"along a": 31.9, "along c": 7.07, "mean": 14.7}, "mean_speed_1e5_m_s": 7.63, "ballistic_conductance_1e15_S_m2": {"(001)": 0.771, "(100)": 0.279, "(110)": 0.295, "(101)": 0.705, "(111)": 0.657}}, "LAK": {"rho_lambda_1e-16_ohm_m2": {"along a": 36.5, "along c": 7.15, "mean": 15.4}, "mean_speed_1e5_m_s": 7.86, "ballistic_conductance_1e15_S_m2": {"(001)": 0.754, "(100)": 0.25, "(110)": 0.265, "(101)": 0.686, "(111)": 0.636}}, "HSE06": {"rho_lambda_1e-16_ohm_m2": {"along a": 40.7, "along c": 7.22, "mean": 16.0}, "mean_speed_1e5_m_s": 9.27, "ballistic_conductance_1e15_S_m2": {"(001)": 0.74, "(100)": 0.23, "(110)": 0.241, "(101)": 0.67, "(111)": 0.619}}, "r²SCAN with spin–orbit coupling": {"rho_lambda_1e-16_ohm_m2": {"along a": 35.1, "along c": 7.12, "mean": 15.2}, "mean_speed_1e5_m_s": 7.88, "ballistic_conductance_1e15_S_m2": {"(001)": 0.759, "(100)": 0.258, "(110)": 0.273, "(101)": 0.691, "(111)": 0.642}}}, "at_0_K": {"Hall_coefficient_1e-10_m3_C": {"r²SCAN": {"equal_mean_free_paths": {"field along a": -2.38, "field along c": -11.8, "mean": -5.52}, "equal_relaxation_times": {"field along a": -1.41, "field along c": -6.57, "mean": -3.13}}}, "largest_change_of_a_component_with_finer_meshes_and_sheets_in_r²SCAN": {"equal_mean_free_paths": {"1e-10_m3_C": 0.023, "percent_of_the_largest_component": 0.2}, "equal_relaxation_times": {"1e-10_m3_C": 0.018, "percent_of_the_largest_component": 0.3}}}, "copper_calculated_likewise": {"Hall_coefficient_at_295_K_1e-10_m3_C": {"with_the_phonons'_scattering": {"r²SCAN": -0.399, "PBEsol": -0.389, "RPBE": -0.477}, "equal_mean_free_paths": {"r²SCAN": -0.357, "PBEsol": -0.358, "LAK": -0.35, "HSE06": -0.375}, "equal_relaxation_times": {"r²SCAN": -0.452, "PBEsol": -0.453, "LAK": -0.444, "HSE06": -0.472}}, "transverse_magnetoresistance_at_100_T_nm_percent": {"r²SCAN": 0.027, "PBEsol": 0.027, "LAK": 0.027, "HSE06": 0.028}}, "structure_in_r²SCAN": {"conventional_cell": {"lengths_A": [6.8807, 6.8807, 4.2788], "angles_deg": [90.0, 90.0, 90.0]}, "primitive_vectors_A": [[-3.4403, 3.4403, 2.1394], [3.4403, -3.4403, 2.1394], [3.4403, 3.4403, -2.1394]], "fractional_sites": [["Nb", 0.2835, 0.105, 0.3885], ["Nb", 0.7165, 0.895, 0.6115], ["Nb", 0.105, 0.7165, 0.8215], ["Nb", 0.895, 0.2835, 0.1785], ["N", 0.0, 0.0, 0.0], ["N", 0.5928, 0.192, 0.7848], ["N", 0.4072, 0.808, 0.2152], ["N", 0.192, 0.4072, 0.5992], ["N", 0.808, 0.5928, 0.4008]]}, "notes_on_the_results": {"doubts": ["In HSE06 the program warned of a possible lower state, with a gap or unpaired spins, though true metals can get that warning too. None was searched for.", "In r²SCAN its ρλ differs 4.9-fold between directions, so a polycrystal's Hall coefficient can lie far from this mean."]}, "run_times": ["relaxation of the crystal in our DFT code, with no result as it ran out of memory: 1,375 s on 32 vCPUs (Intel Xeon).", "r²SCAN relaxation of the crystal, with a search for lower electronic states, in our DFT code (9 atoms): 64 s on one H100.", "r²SCAN Fermi sheets at 295 K, with their orbits in a magnetic field, in our DFT code (9 atoms): 40 s on 16 vCPUs (AMD EPYC).", "r²SCAN Fermi sheets at 0 K, with their orbits in a magnetic field, in our DFT code, 2 runs (9 atoms): 37 to 65 s each on 16 vCPUs (AMD EPYC, AMD EPYC 9755).", "PBEsol Fermi sheets at 295 K, with their orbits in a magnetic field, in our DFT code (9 atoms): 42 s on 16 vCPUs (AMD EPYC).", "LAK Fermi sheets at 295 K, with their orbits in a magnetic field, in our DFT code (9 atoms): 67 s on 16 vCPUs (Intel Xeon).", "HSE06 Fermi sheets at 295 K, with their orbits in a magnetic field, in our DFT code (9 atoms): 328 s on 16 vCPUs (AMD EPYC 9755).", "r²SCAN with spin–orbit coupling Fermi sheets at 295 K, with their orbits in a magnetic field, in our DFT code (9 atoms): 377 s on 16 vCPUs (Intel Xeon)."]}